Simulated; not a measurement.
{"formula": "NaTiSi2O6", "space_group": "P-1", "property": "refractive index and optical absorption", "method": {"name": "r²SCAN+U by independent particles, moved to HSE06's gap, without excitons, local fields, phonons or spin–orbit coupling", "program": "dft", "known_error": "We have no test on magnets, and in our tests on 54 other crystals with direct gaps over 1.2 eV, it missed the refractive index measured below the gap by 3% on average."}, "notes": ["In a magnet one shift for all transitions is crude, and those within an ion's own shell, which colour many such crystals, are missing.", "The onsets share the error of HSE06's gap. In our tests on seven magnetic oxides of Ti or V, HSE06's gap was 0.9 to 2.2 eV wider than the measured one.", "The remaining notes are on the crystal's structure and ground state.", "r²SCAN+U can choose the wrong magnetic order, or give one to a crystal that really has none.", "A U can give moments to a compound with one d electron that really has none, as it does the metal SrVO₃, and VO₂, whose ions really pair.", "With a U, an order of the d orbitals can distort a crystal far more than it really does."], "structure": {"cell": {"a": 5.322, "b": 6.534, "c": 6.663, "alpha": 84.91, "beta": 77.48, "gamma": 77.77}, "sites": [["Na", "2i", 0.243, 0.1974, 0.2981], ["Ti", "2i", 0.255, 0.599, 0.9033], ["Si", "2i", 0.2419, 0.1219, 0.7941], ["Si", "2i", 0.2569, 0.7004, 0.3839], ["O", "2i", 0.0161, 0.1408, 0.657], ["O", "2i", 0.1505, 0.3048, 0.9605], ["O", "2i", 0.1909, 0.6086, 0.6141], ["O", "2i", 0.3022, 0.8866, 0.8898], ["O", "2i", 0.3546, 0.5355, 0.2002], ["O", "2i", 0.481, 0.8455, 0.3598]], "relaxed_in": "r²SCAN+U (U = 1.4 eV on Ti)", "starting_structure": "a measured one from the Crystallography Open Database"}, "values": {"refractive_index_at_long_wavelengths": 1.71, "electronic_permittivity": 2.94, "refractive_index_at_589_nm": 1.74, "refractive_index_at_589_nm_by_polarisation": {"nearly perpendicular to the bc plane": 1.72, "nearly perpendicular to the ab plane": 1.73, "at 3° from b": 1.76}, "birefringence_at_long_wavelengths": 0.038, "birefringence_at_589_nm": 0.042, "abbe_number": 42, "onset_of_direct_absorption_at_1_per_μm_eV": 3.18, "onset_above_band_gap_eV": 0.19, "onset_of_direct_absorption_at_10_per_μm_eV": 6.24, "direct_absorption_at_589_nm_per_μm": 0, "efficiency_of_an_ideal_solar_cell_0.5_μm_thick_by_direct_absorption_percent": 1.8}, "ground_state": {"method": "r²SCAN+U", "program": "dft", "energy_above_hull_meV_per_atom": 0, "magnetic_order": "antiferromagnetic"}, "notes_on_the_results": {"notes": ["Every transition is moved up by 1.09 eV, which makes the least direct gap 3.03 eV, as in HSE06. The band gap in HSE06 is 2.99 eV, and without phonons nothing is absorbed between the two.", "The transition across r²SCAN+U's least direct gap is forbidden or nearly so: its Kane energy 2|p|²/m is under 0.01 eV. No transition at that point up to 3.0 eV higher has a mean Kane energy of 1 eV.", "Some polarisation reaches 1 per μm at 3.08 eV, and each has done so by 4.99 eV. But they don't all reach it at once until 6.04 eV.", "Up to 10 eV, the mean ε₂, smoothed, has peaks of 0.22 at 5.1 eV and 1.5 at 7.2 eV.", "Sunlight (AM1.5G) offers 1.9 mA/cm² above the band gap of 2.99 eV, of which a film 500 nm thick on a mirror, with no reflection at its front, absorbs 0.7. With only the radiative loss of a perfect absorber with that gap, a film's efficiency would be 1.8%.", "The remaining notes are on the crystal's structure and ground state.", "The crystal's relaxation began in space group C2/c with 20 atoms in the primitive cell, and didn't keep that symmetry."]}, "run_times": {"this_property": ["HSE06 single point with band energies (40 atoms, 18 k-points, bands at 7 k-points, spin-polarised): 2.3 min on 16 vCPUs (AMD EPYC).", "r²SCAN+U single point with independent-particle optics, 2 runs (40 atoms, 98 k-points, spin-polarised): 84 s (1 k-point for the optics, 74 empty bands) and 84 min (123 empty bands) on 16 vCPUs (AMD EPYC).", "Together these used 23 vCPU-hours."]}}